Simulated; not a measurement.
{"title": "A matched pair for the selective deposition of Mo: MoCl₅, with Et₂S₂ as the inhibitor, on W(110) and on Si₃N₄", "precursor": "MoCl₅ [molybdenum pentachloride]", "inhibitor": "Et₂S₂ [diethyl disulfide]", "series": ["Selective deposition: MoCl₅ [molybdenum pentachloride], after each inhibitor, on two surfaces. The first is bare W(110), and the second is amorphous Si₃N₄ with 4.3 NH₂ and 4.3 NH per nm²"], "method": "Plane-wave PAW DFT, on periodic slabs. Learned potentials quenched any glass and proposed the poses and paths, and r²SCAN+rVV10 refined the lowest, so it gives the structures, bond lengths and charges. The other functionals' energies are single points on those structures, with hybrids only where the slab has a gap. A lower pose or path may exist, and only a few sorts of first reaction were searched. On a layer those were up to three sorts at what is left of the surface, and one attack on the inhibitor.", "known_errors": "Such calculations failed our test of whether they predict a measured selectivity. A kinetic rule, which we fixed beforehand, turned their energies into a call of growth on one surface, on the other, or with no selectivity. It was right for 22 of 50 published cases (44%), where always saying “no selectivity” is right for 25. Of the 25 selective cases it got 6 and had 3 backwards, and it called 9 of the other 25 selective. Where all the functionals agreed it was right for 19 of 38. On 24 further cases it got 11, as does that same guess. This tests the slabs, the energies and that rule together, and says nothing of any one energy's accuracy. The simpler comparisons of rates that are given here weren't tested themselves, and neither they nor the methods' agreement should be read as a forecast of whether or where a film grows. Each surface is one small, ideal patch, which is taken to stay as it is. A rate is that of the most reactive site that was found, however scarce, so a face with few such sites can seem as reactive as one with many. Steps, grain boundaries, dirt, later reactions, the precursor's decomposition in the gas and the growth of nuclei are left out, so a ratio of first steps' rates isn't a film's selectivity. This method's transition states missed our check against measurements: r²SCAN+rVV10 put 18 of 19, mostly of small molecules on silicon and metals, lower against the gas than experiments do, and was off by 0.38 eV on average (76% of their mean size, or 3.7 decades in a rate at 250 °C), and rev-vdW-DF2 by 0.30 eV (59%). A second check judged r²SCAN+rVV10's mean errors by pass marks that we fixed beforehand. Its measurements are mostly of small molecules, and its desorptions mostly of weakly bound ones, near 200 K. The 55 free-energy barriers to desorption from metals were 22% off, mostly too high, which passes, but is no better than guessing one value for all (rev-vdW-DF2 was 30% off, mostly too low, and misses). Without Au and Ag r²SCAN+rVV10's error is 32%, which would miss. The 31 on bare oxides and graphite were 18% off, which passes (rev-vdW-DF2 was 29% off, and misses). The 20 prefactors of desorption were 1.5 decades off, mostly too high, which only just passes, but is no better than guessing one value for all. The 16 free-energy barriers to a first reaction on metals were 26% off, mostly too low, which misses (rev-vdW-DF2 was 26% off, mostly too low, and misses). The 14 free-energy barriers to a layer's decomposition on metals were 51% off, mostly too high, which misses, and is no better than guessing one value for all (rev-vdW-DF2 was 50% off, and misses). The worst was four times too high, in a perfect layer that left its fragments no free site, and 3 more layers gave no value. The 10 chances that a precursor reacts at a collision were 4.2 decades off, too high in 8, which misses, and is no better than guessing one value for all (rev-vdW-DF2 was 4.0 decades off, too high in 8, and misses). About half of those references are our estimates from the dose that saturates a face, whereas the calculation is for its best site. The 12 chances that H₂ or CH₄ reacts at a collision with a metal were 1.6 decades off, too high in 12, which passes (rev-vdW-DF2 was 1.0 decades off, too high in 10, and passes). The 43 full layers' densities were 27% off, which misses. On metals the outcome was right for 42 of 43 molecules that react on heating, and 18 of 27 that leave whole, which misses. Another 5 of its slowest cases hadn't ended. No rate was checked for a precursor of Mo, Ru or Hf, on a native oxide, or for any precursor on a layer. The Si₃N₄ slab isn't in its lowest form. The values here count from the slab as it was prepared, unless they say otherwise.", "definitions": "Energies are electronic ones, in eV, with no zero-point term. A binding energy, a top and a reaction energy count from the surface and the molecule apart, and are negative where they lie lower. A reaction's top is its highest saddle, or what stands in for one, and its products may lie higher still. Its barrier is that top above the whole molecule's bound state, as it's given. No barrier was searched between that state and the gas or a path's start, so the desorption barrier is taken as the binding's size. A reaction's values are those of the site where its path was followed, and its product may lie lower at another. A table of the fastest reaction's rates takes each method's own fastest at each temperature. But on a layer each reaction's way in from the gas was followed too, and gives the top where it's the harder step. A layer's loss counts from the intact layer, with any co-reactant apart. It's that of one of the better-held molecules, so a weaker one may go sooner, and the last ones later. A method that has no value for it is given r²SCAN+rVV10's in the fates. Those and the uptakes are a freshly dosed layer's, before any co-reactant. A star marks what is bound to the surface, and ·H a molecule or ligand that has taken up a hydrogen.", "rates": {"about": "Rates are by transition-state theory, from each named method's energies on r²SCAN+rVV10's structures, with a value for each temperature. The spread is the range of the methods' logarithms. rev-vdW-DF2 and optB88-vdW are close kin, so their agreement shows little. Gases are ideal, with their translation, rigid rotation, symmetry number and spin. Calculated vibrations are r²SCAN+rVV10's harmonic ones, of the whole molecule and of the surface's light atoms that it engages. A small imaginary one counts as real, and any under 50 cm⁻¹ is raised to that. Vibrations from the clean face are r²SCAN+rVV10's harmonic ones for the same sort of state without the inhibitor, so they leave out any entropy that crowding takes. Estimated vibrations come from a rule of ours, which turns a gas's rigid motions into soft vibrations and is fitted to calculated ones, so their prefactors are only typical ones. On 919 calculated states, most of them outside that fit, it misses the free energy's thermal part by 12% on average (about 13-fold in a rate at 280 °C), and by far more with bulky ligands, so it's shifted to match a like calculated state where there is one. Every site is taken to cover 0.2 nm², to match the calculated one, to ignore its neighbours and to trap each molecule that strikes it while it's empty. Desorption follows from that by detailed balance. “At once” marks a constant over kT/h, about 10¹³ s⁻¹, where this theory fails and no spread is given. A reaction's rate is how fast an unreacted site is converted for good, if that were its only reaction. A product can fall back until its by-product leaves, or until a further step uses it up, which is assumed to take a second. Only the time that a site spends unreacted is counted, so a rate can exceed that step's. A reaction with no barrier, whose product lies below the bound molecule, is taken straight from the gas, with no wait as that molecule, so its rate is an upper limit. A layer's group that leaves as a molecule counts as lost only once it's in the gas. The rate includes the wait for a molecule, so it can't exceed the collisions, and methods that all reach that limit may still differ on the barrier. Tunnelling, other conformers and a weakly bound molecule's free gliding are left out, so the spread isn't the whole error. These are single steps on an ideal face, and not rates of growth.", "celsius": [250, 400, 550], "pressures_Pa": {"inhibitor": 100}}, "surfaces": {"W(110)": {"is": "bare W(110)", "work_function_eV": {"r²SCAN+rVV10": 4.99}}, "Si₃N₄": {"is": "amorphous Si₃N₄ with 4.3 NH₂ and 4.3 NH per nm²", "note": "This is one patch of 1.2 nm² of one glass, whose sites differ from each other and from other patches'. Its top has tetrahedra that share an edge, which may be unusually reactive.", "slab's_band_edges_from_the_vacuum_eV": {"r²SCAN+rVV10": {"highest_filled": -4.53, "lowest_empty": -0.76}, "HSE06-D3(BJ)": {"highest_filled": -5.15, "lowest_empty": -0.75}}}}, "precursor_on_the_clean_surfaces": {"W(110)": {"cell": "1.13 nm², 64 atoms before the gas, 3×3 k-points and 510 eV", "doubts": ["Some of these results are doubtful; see the notes after them."], "whole_molecule": {"held_by": "4 bonds between its Mo and the face's W and 6 bonds between its Cl and the face's W", "shortest_distances_Å": {"its Mo to the face's W": 2.74, "its Cl to the face's W": 2.42}, "its_most_stretched_bond": "Mo–Cl, by 18%", "bader_charge_of_the_bound_molecule_e": -1.73, "binding_energy_eV": {"r²SCAN+rVV10": -6.79, "rev-vdW-DF2": -6.19, "optB88-vdW": -6.05, "spread": "0.74 eV (11%)"}, "vibrations": "calculated", "desorption": {"log10_prefactor_per_second_at_400_C": 18.0, "log10_rate_constant_per_second": {"r²SCAN+rVV10": [-46.1, -31.8, -22.7], "rev-vdW-DF2": [-40.3, -27.3, -19.1], "optB88-vdW": [-39.0, -26.3, -18.2], "spread": [7.1, 5.5, 4.5]}}}, "fastest_reaction_by_r²SCAN+rVV10_at_400_C": {"equation": "MoCl₅ → MoCl₄* + Cl*", "doubts": ["Some of these results are doubtful; see the notes after them."], "sort": "scission of its Mo–Cl bond", "lengths_at_its_top_Å": {"Mo–Cl, parting": 2.69}, "bader_charge_of_the_gas's_atoms_at_its_end_e": -1.92, "vibrations": "calculated", "log10_prefactor_per_second_at_400_C": 12.5, "notes_on_the_results": {"doubts": ["By r²SCAN+rVV10 at 400 °C its product mostly falls back, so its rate rests on the assumed further step, and would be higher if that is quicker, as when its parts move apart on the metal or one of them desorbs."]}}, "notes_on_the_results": {"doubts": ["The search for poses also met a reacted state (MoCl₅ → MoCl₃* + Cl* + Cl*) at about -7.4 eV in r²SCAN+rVV10, below the bound molecule and every product on the surface that is given. No path to it is given, so the molecule may be held more firmly than these values and rates suggest."]}}, "Si₃N₄": {"cell": "1.16 nm², 105 atoms before the gas, 1×1 k-points and 510 eV", "doubts": ["Some of these results are doubtful; see the notes after them."], "whole_molecule": {"held_by": "1 bond between its Mo and the face's N and 2 hydrogen bonds between its Cl and the face's H", "shortest_distances_Å": {"its Mo to the face's N": 1.88, "its Cl to the face's H": 2.08}, "its_most_stretched_bond": "Mo–Cl, by 10%", "bader_charge_of_the_bound_molecule_e": -0.68, "binding_energy_eV": {"r²SCAN+rVV10": -2.49, "rev-vdW-DF2": -2.27, "optB88-vdW": -2.47, "HSE06-D3(BJ)": -2.83, "spread": "0.56 eV (22%)"}, "vibrations": "calculated", "desorption": {"log10_prefactor_per_second_at_400_C": 18.3, "log10_rate_constant_per_second": {"r²SCAN+rVV10": [-4.3, 0.8, 3.9], "rev-vdW-DF2": [-2.2, 2.4, 5.2], "optB88-vdW": [-4.1, 0.9, 4.1], "HSE06-D3(BJ)": [-7.5, -1.8]}}}, "fastest_reaction_by_r²SCAN+rVV10_at_400_C": {"equation": "N–H* + MoCl₅ → N–MoCl₄* + HCl", "sort": "exchange of its Cl with the face's N–H", "lengths_at_its_top_Å": {"N–H, parting": 3.25, "Mo–Cl, parting": 3.53, "Mo–N, forming": 1.92}, "vibrations": "calculated", "log10_prefactor_per_second_at_400_C": 12.4, "notes_on_the_results": {"doubts": ["At its path's end the HCl has given its proton to another atom, so its desorption energy includes its forming again."]}}, "other_reactions": [{"equation": "MoCl₅ → MoCl₅*, with new covalent bonds", "notes_on_the_results": {"doubts": ["At 400 °C its product mostly falls back."]}}], "notes_on_the_results": {"doubts": ["One of the face's protons moved to, or well towards, another atom under the bound molecule. The binding includes that, and no barrier to it was searched for."]}}}, "inhibitor_on_the_clean_surfaces": {"W(110)": {"cell": "1.13 nm², 64 atoms before the gas, 3×3 k-points and 510 eV", "doubts": ["Some of these results are doubtful; see the notes after them."], "whole_molecule": {"held_by": "3 bonds between its S and the face's W", "shortest_distances_Å": {"its S to the face's W": 2.39}, "its_most_stretched_bond": "S–S, by 14%", "bader_charge_of_the_bound_molecule_e": -0.54, "binding_energy_eV": {"r²SCAN+rVV10": -2.51, "rev-vdW-DF2": -2.17, "optB88-vdW": -2.12, "spread": "0.39 eV (16%)"}, "vibrations": "calculated", "desorption": {"log10_prefactor_per_second_at_400_C": 17.4, "log10_rate_constant_per_second": {"r²SCAN+rVV10": [-6.2, -0.9, 2.4], "rev-vdW-DF2": [-2.9, 1.7, 4.5], "optB88-vdW": [-2.4, 2.0, 4.8], "spread": [3.8, 2.9, 2.4]}}}, "fastest_reaction_by_r²SCAN+rVV10_at_400_C": {"equation": "Et₂S₂ → C₂H₅S* + C₂H₅S*", "doubts": ["Some of these results are doubtful; see the notes after them."], "sort": "scission of its S–S bond", "bader_charge_of_the_gas's_atoms_at_its_end_e": -1.19, "reaction_energy_eV": {"r²SCAN+rVV10": -5.51, "rev-vdW-DF2": -4.95, "optB88-vdW": -4.85, "spread": "0.66 eV (12%)"}, "vibrations": "calculated", "notes_on_the_results": {"doubts": ["No barrier was found on the path to its product, so its rate is an upper limit.", "Its reaction energy is that of a lower form of the product, to which no way was calculated."]}}, "notes_on_the_results": {"doubts": ["The search for poses also met a reacted state (Et₂S₂ → C₂H₅S* + C₂H₅S*) at about -5.8 eV in r²SCAN+rVV10, below the bound molecule and every product on the surface that is given. No path to it is given, so the molecule may be held more firmly than these values and rates suggest."]}}, "Si₃N₄": {"cell": "1.16 nm², 105 atoms before the gas, 1×1 k-points and 510 eV", "whole_molecule": {"held_by": "2 hydrogen bonds between its S and the face's H", "shortest_distances_Å": {"its S to the face's H": 2.51}, "bader_charge_of_the_bound_molecule_e": 0.01, "binding_energy_eV": {"r²SCAN+rVV10": -0.73, "rev-vdW-DF2": -0.66, "optB88-vdW": -0.87, "HSE06-D3(BJ)": -0.89, "ωB97M-V": -0.79, "spread": "0.23 eV (32%)"}, "vibrations": "calculated", "desorption": {"log10_prefactor_per_second_at_400_C": 16.7, "log10_rate_constant_per_second": {"r²SCAN+rVV10": [11.1, 12.4, 13.1], "rev-vdW-DF2": [11.7, 12.8, "at once"], "optB88-vdW": [9.7, 11.3, 12.3], "HSE06-D3(BJ)": [9.5, 11.2, 12.2], "ωB97M-V": [10.4, 11.9, 12.7], "spread": [2.2, null]}}}, "reactions": "None was found, of the sorts that are searched."}}, "inhibitor_layers": {"W(110)": {"form": "a layer of C₂H₅S from Et₂S₂, held by S–W bonds (Et₂S₂ → 2 C₂H₅S*)", "molecules_in_the_cell": 4, "molecules_per_nm2": 2.7, "height_Å": 5.2, "bonds_to_the_face": {"S–W": {"for_each_molecule": 5.8, "mean_Å": 2.48}}, "share_of_the_face_hidden_from_above": 0.93, "widest_opening_from_above_Å": 1.1, "widest_opening_with_one_missing_Å": 2.8, "energy_of_adding_the_first_eV": {"r²SCAN+rVV10": -5.58, "rev-vdW-DF2": -5.04, "optB88-vdW": -4.94, "spread": "0.64 eV (11%)"}, "loss_by_heat": {"equation": "C₂H₅S* → C₂H₅* + S*", "doubts": ["Some of these results are doubtful; see the notes after them."], "reaction_energy_eV": {"rev-vdW-DF2": -0.71, "optB88-vdW": -0.7}, "vibrations": "calculated and estimated", "log10_rate_of_crossing_its_top_per_molecule_per_second": {"rev-vdW-DF2": [11.5, 11.8], "optB88-vdW": [10.6, 11.2, 11.5]}, "notes_on_the_results": {"doubts": ["By r²SCAN+rVV10 at 400 °C its product mostly falls back, so its rate of crossing is an upper limit on its decomposing by this path.", "In C₂H₅S* → C₂H₅* + S* nothing was followed to the gas. Its products lie where the path ended, which may be far above their lowest places. So the molecule may decompose nearly as fast as it crosses that top.", "The layer is crowded, in that its weakest molecule gains 1.1 eV less than a lone one in r²SCAN+rVV10. Any one molecule's loss can relieve that, so a fast loss may only thin the layer.", "Some states of C₂H₅S* → C₂H₄ + SH* were found at another of the layer's molecules than its first path, so the atoms that are listed for those may be a bystander's."]}}}, "Si₃N₄": {"no_layer": "No layer was built, since by r²SCAN+rVV10 the whole molecule leaves within a second even at 100 °C, and no reaction that was found would leave a lasting product within an hour at 1 kPa and up to 400 °C."}}, "precursor_on_a_full_layer": {"W(110)": {"note": "These take the layer as given, though r²SCAN+rVV10 doesn't show it to stay at 250 or 400 or 550 °C.", "cell": "1.48 nm², with 148 atoms in the slab and its layer, 2×2 k-points and a cutoff of 510 eV", "doubts": ["Some of these results are doubtful; see the notes after them."], "whole_molecule": {"held_by": "bonding of its Mo to the face's W and bonding of its Cl to the face's W", "shortest_distances_Å": {"its Mo to the face's W": 2.68, "its Cl to the face's W": 2.46}, "height_of_its_Mo_above_the_undisturbed_layer's_highest_heavy_atom_Å": -2.5, "binding_energy_eV": {"r²SCAN+rVV10": -3.95, "rev-vdW-DF2": -3.64, "optB88-vdW": -3.58, "spread": "0.37 eV (9%)"}, "vibrations": "estimated", "desorption": {"log10_prefactor_per_second_at_400_C": 18.7, "log10_rate_constant_per_second": {"r²SCAN+rVV10": [-18.7, -10.3, -5.0], "rev-vdW-DF2": [-15.6, -8.0, -3.1], "optB88-vdW": [-15.1, -7.6, -2.8], "spread": [3.6, 2.7, 2.2]}}}, "reactions": "No further reaction was searched, since in the learned potential the precursor reacts freely with the face itself. The products of scission of its Mo–Cl bond didn't keep their bonds as DFT relaxed them.", "notes_on_the_results": {"doubts": ["The search moved inhibitors by up to 3.0 Å across the face, and the energies include that. No barrier to those moves was calculated, so the layer may block more than this shows."]}}}, "precursor_on_a_layer_with_one_molecule_missing": {"W(110)": {"note": "These take the layer as given, though r²SCAN+rVV10 doesn't show it to stay at 250 or 400 or 550 °C.", "cell": "1.48 nm², with 132 atoms in the slab and its layer, 2×2 k-points and a cutoff of 510 eV", "doubts": ["Some of these results are doubtful; see the notes after them."], "not_searched": ["No further reaction was searched, since in the learned potential the precursor reacts freely with the face itself."], "whole_molecule": {"held_by": "bonding of its Mo to the face's W and bonding of its Cl to the face's W", "shortest_distances_Å": {"its Cl to the face's W": 2.45, "its Mo to the face's W": 2.72}, "height_of_its_Mo_above_the_undisturbed_layer's_highest_heavy_atom_Å": -2.3, "bader_charge_of_the_bound_molecule_e": -1.98, "binding_energy_eV": {"r²SCAN+rVV10": -6.82, "rev-vdW-DF2": -6.2, "optB88-vdW": -6.15, "spread": "0.67 eV (10%)"}, "vibrations": "estimated", "desorption": {"log10_prefactor_per_second_at_400_C": 18.7, "log10_rate_constant_per_second": {"r²SCAN+rVV10": [-46.2, -31.8, -22.6], "rev-vdW-DF2": [-40.3, -27.2, -18.8], "optB88-vdW": [-39.9, -26.8, -18.5], "spread": [6.3, 5.0, 4.1]}}}, "notes_on_the_results": {"doubts": ["The search moved inhibitors by up to 2.2 Å across the face, and the energies include that. No barrier to those moves was calculated, so the layer may block more than this shows."]}}}, "comparison": {"about": "These are calculated steps on ideal slabs, and no forecast of whether or where a film grows, even where the methods agree. A rule that we built on such steps called 22 of 50 published cases of selective deposition rightly (44%), where always saying “no selectivity” gets 25. What follows comes from the same states as the rates above. The precursor's uptake is how often an empty site gains it for at least a second. Where the bound molecule stays that long, every collision is assumed to count, less any that a calculated saddle before that state turns back. Otherwise it's the collisions times the chance of its likeliest reaction that leaves its central atom there. It has a range where a product can fall back or carry that atom off, or where the whole molecule, if it ignored its neighbours, would fill most sites but leaves within a second, as the further step that uses that state up takes a second or no time. Where r²SCAN+rVV10 has a by-product leave within that second, its calculated exit is the further step, and gives no range. By our own criterion the inhibitor stays where a lone molecule takes the layer's form within 100 s at 100 Pa, and then can't return to the gas within a second. A form that loses an H to a metal, or an acidic one to a bare metallic nitride's N or a metal's adsorbed O (whose hop to the metal is assumed), stays instead unless it's over 0.2 eV uphill in free energy, with that H adsorbed or gone as H₂ at 0.1 Pa, and always where we lack the H's energy. The layer is then taken to be complete, unless heat removes one of its molecules, or takes one over the top of a scission on a metal (other than a β hydrogen's), within a second, which may only thin it, and the precursor then has no rate. Nor has it where a form that wouldn't last crosses such a top, or loses one of two fragments other than H, sooner than it returns to the gas. Otherwise, where no form stays the surface is taken to be clean, though a few molecules may still break there, and where only another form does, whose layer wasn't calculated, the precursor has no rate. A layer is full by our own cut-off on what a further molecule gains, and a missing molecule's site is as it was before the inhibitor came. Further bonds, cross-links and reactions of a molecule's leftover ligands are left out, and only a few sorts of loss were searched. A form that has given off a by-product is assumed not to return, though on a hydroxylated oxide it might, by taking a neighbouring OH's proton.", "the_inhibitor's_fate": {"W(110)": {"r²SCAN+rVV10": ["thins or decomposes", "thins or decomposes", "thins or decomposes"], "rev-vdW-DF2": ["thins or decomposes", "thins or decomposes", "thins or decomposes"], "optB88-vdW": ["thins or decomposes", "thins or decomposes", "thins or decomposes"]}, "Si₃N₄": {"r²SCAN+rVV10": ["doesn't stay", "doesn't stay", "doesn't stay"], "rev-vdW-DF2": ["doesn't stay", "doesn't stay", "doesn't stay"], "optB88-vdW": ["doesn't stay", "doesn't stay", "doesn't stay"], "HSE06-D3(BJ)": ["doesn't stay", "doesn't stay", "doesn't stay"], "ωB97M-V": ["doesn't stay", "doesn't stay", "doesn't stay"]}}, "log10_of_the_precursor's_uptake_on_W(110)_over_that_on_Si₃N₄": {"without the inhibitor": {"r²SCAN+rVV10": [0.0, 0.1, 0.5], "rev-vdW-DF2": [0.0, 0.5, "0.4 to 1.4"], "optB88-vdW": [0.0, 0.0]}}, "at_400_C": {"without the inhibitor": "By r²SCAN+rVV10, on W(110) the precursor binds by 6.8 eV and stays, and is assumed to be taken up at every collision, which is an upper limit, as any barrier on its way in is left out. On Si₃N₄ the precursor is taken up by reacting (N–H* + MoCl₅ → N–MoCl₄* + HCl), at about 10^4 s⁻¹. On Si₃N₄ that uptake is an empty site's, but most sites hold the whole molecule, and so react at about 10^2 s⁻¹. Its calculated uptake is within tenfold on the two by all 3 methods. It's over 1 s⁻¹ on both by all 3 methods."}}, "run_times": {"about": "Measured hours of all the calculations that this pair draws on, most of which other records share. A card is a GPU.", "programs": ["dft", "dft", "PET-MAD-S 1.6.0", "simple-dftd3 1.7"], "r²SCAN+rVV10": {"core_hours": 899.5}, "rev-vdW-DF2": {"core_hours": 96.4}, "optB88-vdW": {"core_hours": 99.78}, "HSE06-D3(BJ)": {"core_hours": 0.84, "card_hours": 0.07}, "ωB97M-V": {"core_hours": 5.66, "card_hours": 0.01}, "searches, and other runs": {"core_hours": 287.14, "card_hours": 0.11}}}